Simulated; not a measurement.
{"formula": "PdAg4Au4", "space_group": "I4/mmm", "property": "electric field gradients and quadrupole couplings", "method": {"name": "r²SCAN", "program": "our DFT code", "known_error": "These runs use's own PAW data, which differ from the ground state's."}, "notes": ["The gradients are for atoms at rest. Vzz is the tensor's principal value of largest size. A coupling is the size of eQVzz/h, for the isotope's tabulated quadrupole moment Q (Stone, IAEA, INDC(NDS)-0833, 2021).", "Spin–orbit coupling is left out, which can move the gradients at and beside Au. In our tests it moved some heavy elements' by next to nothing, and Bi's in Bi₂Se₃ by over half."], "caution": "Some of these results are doubtful; see the notes after them.", "structure": {"cell": {"a": 8.689, "c": 4.064}, "sites": [["Pd", "2a", 0, 0, 0], ["Ag", "8i", 0.3326, 0, 0], ["Au", "8h", 0.3345, 0.3345, 0]], "relaxed_in": "r²SCAN", "starting_structure": "a calculated one from the Alexandria database"}, "values": {"sites": {"Pd": {"Vzz_1e21_V_per_m2": -1.59, "asymmetry": 0.0, "isotope": "105Pd", "quadrupole_coupling_size_MHz": 25.4, "highest_NQR_line_MHz": 7.63}, "Ag": {"Vzz_1e21_V_per_m2": -0.71, "asymmetry": 0.7}, "Au": {"Vzz_1e21_V_per_m2": 5.05, "asymmetry": 0.79, "Vzz_axis": "at right angles to c", "isotope": "197Au", "quadrupole_coupling_size_MHz": 66.9, "highest_NQR_line_MHz": 36.7}}}, "ground_state": {"method": "r²SCAN", "program": "our DFT code", "energy_above_hull_meV_per_atom": 5, "magnetic_order": "none"}, "notes_on_the_results": {"notes": ["By Löwdin's projections in our DFT code, Au's d orbitals hold 9.78 electrons, and dxy + dx²−y² − (dxz + dyz)/2 − dz² is −0.01, with z along the axis of Vzz. These counts move charge from anions to cations, so they compare only between sites with like neighbours, and to about 0.03 electron. A positive imbalance makes Vzz more positive, but uneven p orbitals, which aren't counted, often outweigh it.", "The gradient at Pd is what is left of large parts that cancel. In our repeats of gradients over 0.3 × 10²¹ V/m² that passed our other checks, our DFT code's and VASP's sizes differed by over a quarter at 3 of 36 sites of Pd.", "The gradient at Au is less sure than the known error says. Those of linear gold(I) were 11 to 38% too small, and those of square-planar gold(III) up to 1.9 mm/s off, most of all where the measured one is near zero.", "At Pd and Ag, a coarser mesh of k-points may change the gradient by up to a quarter, or by 0.04 × 10²¹ V/m² where it is small."]}, "run_times": {"this_property": ["Our DFT code, r²SCAN single point with electric field gradients (9 atoms, 2,560 k-points): 82 s on 4 vCPUs (Intel Xeon).", "Our DFT code, r²SCAN single point with electric field gradients on a coarser k-mesh as a check (9 atoms, 1,296 k-points): 40 s on 4 vCPUs (Intel Xeon).", "Our DFT code, r²SCAN single point (9 atoms, 648 k-points): 30 s on 4 vCPUs (AMD EPYC).", "Together these used 10 vCPU-minutes."]}}